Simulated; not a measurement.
{"material": "amorphous Ge₂₉Te₇₁", "family": "selector and phase-change alloys", "design": {"base": "Te", "second": "Ge", "second_percent": 29, "third": null, "third_percent": 0, "fourth": null, "fourth_percent": 0}, "nominal_atomic_percent": {"Ge": 29.0, "Te": 71.0}, "method": "One cell of this glass, which learned potentials quenched from the melt and DFT then relaxed. One cell's values scatter about the glass's. The melts were cooled under a load, which was chosen to bring six trial glasses near their measured densities. So fast a quench leaves more disorder than a real glass has, and the composition may really crystallise or unmix. VASP then calculated the cells in r²SCAN+rVV10 at one k-point, without spin. A cell counts as relaxed if no force is over 0.15 eV/Å. A learned potential proposes how the ions follow a strain or a field, and directions in which it slides are pinned. That can leave one cell's modulus a fifth too high. The moduli are Voigt's averages, an upper bound. Neighbours are counted within 0.4 Å of the sum of their covalent radii but not across four-membered rings, and their means are over the atoms. The mean bond length averages each kind of bond's median. The formation energy is from the elements' crystals and molecules, whose runs had their own cutoff and k-meshes, with no correction. The electrons' responses are plain r²SCAN's. The spectrum is of independent electrons on a finer mesh, with the empty bands raised by HSE06's shift. Tauc's line is fitted where α is 100,000 to 400,000 per cm. The index is at 1550 nm, from that spectrum alone. The index leaves out the defects' absorption, below the Tauc gap or under 0.25 eV in r²SCAN. A nearly gapless cell's index can be a fifth from the others'.", "check_against_measurements": {"summary": "Against measurements on chalcogenide films and glasses, this method's mean error, and its root-mean-square error in a change, were: density 3% low and 4% (32 cases, and 1 with no value); Young's modulus 14% low and 20% (32 cases); index 7% high and 11% (18 cases); dielectric constant κ 4% high and 24% (8 cases, and 2 with no value); Tauc gap 22% low and 29% (27 cases). Over amorphous materials of all sorts, they were 1% high and 2% for 50 bond lengths, and 1% high and 13% for 53 coordination numbers. Between like materials the Tauc gap did no better than predicting no change. There were too few cases to judge dielectric constant κ. No formation energy or thermal conductivity was compared.", "properties": {"density": {"bar": "met", "least_change_taken_as_resolved": "10%"}, "Young's modulus": {"bar": "missed, with an error in a change of 20%, against a bar of 13% and 44% for predicting no change", "least_change_taken_as_resolved": "22%"}, "refractive index": {"bar": "missed, with an error in a change of 11%, against a bar of 3.5% and 22% for predicting no change", "least_change_taken_as_resolved": "13%"}, "mean bond length": {"bar": "missed, with an error in a change of 2.7% among films, against a bar of 2% and 22% for predicting no change", "least_change_taken_as_resolved": "4%"}, "mean coordination number": {"bar": "missed, with an error in a change of 13% (15% among films), against a bar of 10% and 69% for predicting no change", "least_change_taken_as_resolved": "17%"}}, "failed": {"Tauc gap, between like materials": "an error in a change of 29%, against a bar of 9% and 24% for predicting no change"}}, "atoms_in_the_cell": {"Ge": 29, "Te": 71}, "density_g_per_cm3": 5.49, "youngs_modulus_gpa": 21.733, "mean_coordination": 2.62, "mean_bond_length_angstrom": 2.678, "formation_energy_ev_per_atom": 0.064, "refractive_index": 4.611, "tauc_gap_ev": 0.537, "bulk_modulus_gpa": 16.825, "shear_modulus_gpa": 8.458, "electronic_dielectric_constant": 16.961, "hse06_gap_between_levels_at_gamma_ev": 0.625, "failures": [], "structure_from_the_learned_potential": {"cubic_cell_side_angstrom": 15.018, "positions_angstrom": {"Ge": [[13.895, 8.295, 13.378], [9.764, 12.142, 0.809], [1.904, 7.736, 0.691], [1.861, 11.449, 13.932], [6.581, 5.136, 7.337], [3.737, 3.407, 14.913], [5.528, 7.141, 1.514], [13.126, 2.836, 5.23], [13.619, 8.715, 9.774], [2.816, 12.766, 9.596], [2.516, 4.737, 7.6], [7.278, 14.617, 10.603], [8.643, 8.173, 10.074], [11.49, 8.996, 6.269], [9.486, 3.669, 0.671], [9.774, 1.98, 7.6], [1.808, 8.04, 6.53], [2.956, 4.177, 11.007], [10.182, 5.677, 6.735], [11.4, 6.841, 13.412], [13.718, 10.086, 5.985], [6.376, 11.564, 2.095], [3.935, 0.694, 8.568], [12.393, 13.7, 6.959], [9.86, 2.942, 12.049], [13.081, 12.471, 0.988], [6.646, 5.082, 9.898], [3.593, 0.754, 1.985], [9.085, 9.772, 0.905]], "Te": [[12.472, 14.635, 11.029], [7.553, 13.499, 0.799], [12.795, 10.42, 11.508], [11.636, 4.418, 1.887], [13.896, 0.382, 8.231], [10.462, 0.018, 5.731], [4.969, 9.989, 0.506], [3.047, 3.279, 2.449], [5.54, 0.297, 3.662], [9.96, 8.955, 12.459], [11.567, 7.654, 8.536], [8.058, 10.799, 9.587], [14.205, 1.667, 11.979], [11.058, 7.089, 4.591], [9.727, 1.186, 14.852], [6.205, 1.337, 7.458], [12.923, 2.835, 14.268], [4.837, 12.677, 3.924], [14.66, 4.759, 4.31], [5.399, 3.122, 11.036], [10.069, 0.678, 10.142], [0.474, 13.572, 13.153], [7.299, 5.962, 3.12], [2.523, 10.454, 5.359], [4.354, 12.124, 13.71], [0.206, 8.687, 4.356], [0.324, 9.836, 8.121], [9.819, 11.009, 6.234], [1.568, 10.38, 1.302], [11.409, 12.761, 13.947], [11.208, 11.928, 8.47], [8.331, 3.83, 5.8], [14.92, 1.023, 5.69], [9.127, 5.324, 13.716], [7.533, 8.885, 13.987], [7.086, 13.797, 8.005], [14.611, 6.564, 11.021], [3.293, 7.493, 13.46], [1.339, 9.375, 12.383], [4.398, 0.893, 14.54], [1.99, 2.509, 9.009], [1.562, 3.772, 13.408], [14.008, 12.564, 5.204], [12.04, 5.509, 11.004], [11.243, 12.511, 2.886], [6.239, 7.349, 11.089], [1.822, 13.891, 2.548], [3.213, 6.399, 9.444], [14.615, 14.839, 1.134], [7.895, 9.77, 3.233], [7.3, 3.425, 2.058], [5.37, 5.416, 14.436], [0.16, 2.919, 0.915], [3.149, 6.759, 2.73], [2.728, 13.837, 7.193], [14.666, 6.574, 0.491], [11.263, 2.065, 3.597], [7.621, 1.859, 13.15], [9.164, 4.461, 9.861], [11.971, 3.633, 7.492], [5.117, 8.41, 5.923], [4.446, 4.595, 5.835], [3.995, 10.426, 9.564], [7.588, 7.561, 6.998], [11.107, 8.215, 1.105], [7.856, 12.332, 11.888], [0.394, 12.469, 10.563], [4.979, 10.968, 7.012], [0.05, 5.46, 6.958], [13.664, 9.789, 0.952], [4.213, 14.586, 10.938]]}}, "structure_relaxed_by_dft": {"cubic_cell_side_angstrom": 15.004, "positions_angstrom": {"Ge": [[13.579, 8.59, 13.81], [9.63, 12.129, 0.43], [1.699, 7.738, 0.737], [2.055, 11.26, 13.731], [6.42, 5.082, 7.409], [3.65, 3.526, 15.003], [5.191, 7.204, 1.783], [13.064, 2.852, 5.2], [13.525, 8.647, 9.744], [2.797, 12.831, 9.825], [2.312, 4.878, 7.646], [7.436, 14.658, 10.489], [8.513, 8.11, 10.052], [11.396, 8.959, 6.242], [9.418, 3.918, 0.754], [9.606, 1.863, 7.468], [1.78, 8.209, 6.153], [3.099, 4.103, 11.007], [10.01, 5.573, 6.76], [10.994, 7.166, 13.586], [13.655, 10.03, 5.968], [6.458, 11.497, 2.428], [3.764, 0.754, 8.696], [12.439, 13.658, 6.751], [10.253, 2.446, 11.696], [12.866, 13.249, 0.284], [6.682, 4.84, 9.974], [4.377, 0.909, 2.198], [9.164, 9.713, 0.806]], "Te": [[12.715, 14.306, 10.736], [7.14, 13.008, 0.403], [12.602, 10.396, 11.444], [11.563, 4.591, 2.021], [14.031, 0.287, 8.012], [10.455, 14.967, 5.581], [4.836, 9.793, 1.142], [3.033, 3.148, 2.568], [6.666, 0.627, 3.48], [9.752, 9.218, 12.421], [11.382, 7.717, 8.553], [7.909, 10.641, 9.285], [13.929, 1.623, 11.613], [10.926, 7.017, 4.6], [9.517, 1.33, 0.387], [5.91, 1.555, 7.476], [12.896, 1.631, 14.232], [5.878, 13.158, 4.481], [14.342, 4.95, 4.291], [5.461, 3.098, 11.527], [10.165, 0.377, 9.847], [0.722, 13.477, 13.332], [7.363, 6.495, 3.061], [2.59, 10.62, 5.168], [4.575, 11.563, 12.842], [14.95, 8.67, 4.162], [0.292, 9.79, 8.066], [9.859, 11.071, 6.072], [1.422, 10.493, 1.224], [10.951, 12.89, 13.359], [11.309, 11.905, 8.321], [8.123, 3.854, 5.761], [0.012, 1.152, 5.529], [9.119, 5.199, 13.511], [7.414, 8.855, 14.082], [6.995, 14.062, 7.907], [14.555, 6.446, 10.878], [3.078, 7.551, 13.488], [0.923, 9.254, 12.465], [4.798, 1.206, 14.649], [1.849, 2.616, 9.064], [1.67, 3.629, 13.184], [13.919, 12.418, 4.993], [12.255, 5.427, 12.031], [11.031, 13.067, 2.334], [6.186, 7.126, 11.16], [3.056, 13.817, 3.03], [3.237, 6.407, 9.568], [0.659, 14.232, 1.475], [8.272, 9.813, 3.282], [7.147, 3.901, 2.111], [5.242, 5.665, 14.576], [0.073, 1.954, 0.926], [2.846, 6.693, 2.862], [2.754, 13.769, 7.353], [14.456, 6.577, 0.597], [11.275, 2.038, 3.477], [8.145, 1.36, 12.98], [9.222, 4.311, 9.888], [11.832, 3.484, 7.49], [5.224, 8.53, 5.805], [4.256, 4.569, 5.922], [4.115, 10.605, 10.222], [7.491, 7.541, 7.102], [11.047, 7.933, 1.16], [7.7, 12.199, 11.579], [0.372, 12.425, 10.712], [4.718, 11.019, 6.989], [14.884, 5.628, 6.91], [13.607, 10.464, 0.837], [4.073, 14.746, 11.089]]}}, "run_times": ["melt and quench on a learned NEP in LAMMPS, and an anneal on PET-MAD-S 1.6, 6 runs (100 atoms): 954 to 1,323 s each on 4 vCPUs (AMD EPYC).", "r²SCAN+rVV10 relaxation in VASP, 6 runs (100 atoms): 780 to 1,800 s each on 16 vCPUs (AMD EPYC, Intel Xeon).", "r²SCAN response to a field in VASP, with no result, 2 runs: 62 to 106 s each on 16 vCPUs (Intel Xeon).", "r²SCAN+rVV10 elastic constants in VASP, 6 runs (100 atoms): 850 to 1,568 s each on 16 vCPUs (AMD EPYC, Intel Xeon).", "HSE06 levels in VASP, 4 runs (100 atoms): 187 to 1,286 s each on 16 vCPUs (AMD EPYC, Intel Xeon).", "r²SCAN optical spectrum in VASP, 4 runs (100 atoms): 486 to 1,096 s each on 16 vCPUs (AMD EPYC, Intel Xeon).", "r²SCAN response to a field in VASP, 2 runs (100 atoms): 4,077 to 4,292 s each on 16 vCPUs (AMD EPYC).", "r²SCAN+rVV10 force constants in VASP, 2 runs (100 atoms): 515 to 1,008 s each on 16 vCPUs (AMD EPYC, Intel Xeon)."]}